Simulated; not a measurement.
{"formula": "AgSn2As3", "space_group": "Cc", "property": "plasma frequency and Fermi velocity", "method": {"name": "r²SCAN+rVV10", "program": "The DFT code and BoltzTraP2 26.3.1", "known_error": "In our tests on 28 metals, its plasma frequencies missed the measured ones by 13% in the median and were mostly too high, most of all in the magnets Fe and FeSn, at 1.7 and 2.6 times the measured."}, "caution": "Some of these results are doubtful; see the notes after them.", "structure": {"cell": {"a": 7.34, "b": 12.838, "c": 7.367, "beta": 108.94}, "sites": [["Ag", "4a", 0, 0.084, 0], ["Sn", "4a", 0.0039, 0.2505, 0.51], ["Sn", "4a", 0.0267, 0.4181, 0.012], ["As", "4a", 0.3727, 0.0805, 0.1315], ["As", "4a", 0.3876, 0.2508, 0.6277], ["As", "4a", 0.3981, 0.4192, 0.1368]], "relaxed_in": "r²SCAN+rVV10", "starting_structure": "a calculated one from the Alexandria database"}, "values": {"plasma_frequency_eV": null, "rms_fermi_velocity_1e5_m_per_s": null, "resistivity_times_mean_free_path_1e-16_ohm_m2": null}, "ground_state": {"method": "r²SCAN+rVV10", "program": "dft", "energy_above_hull_meV_per_atom": 39, "magnetic_order": "none"}, "notes_on_the_results": {"notes": ["BoltzTraP2 interpolated the bands from 11263 irreducible k-points. The sums over the Fermi surface are at 300 K, without spin–orbit coupling. The plasma frequency is Drude's, unscreened. All electrons are taken to have one mean free path λ, which isn't calculated. Correlations that make electrons heavier are left out. The figures below failed a check, so they are only a guide, and aren't given as values.", "The plasma frequency is 0.55 eV normal to the ab plane, 0.35 along a and 0.33 along b, with a root mean square of 0.42. The root-mean-square velocity is 3.47 × 10⁵ m/s.", "The resistivity times λ is 629 × 10⁻¹⁶ Ω m² at 2° from the normal to the ab plane, 1500 at 2° from a and 1500 along b, with a harmonic mean of 1000. A product of over 999 isn't given as a value, since it is only rough, and the k-mesh's noise can make it far too low.", "With under 0.02 states per eV and atom at the Fermi level the sums are unsure, since the k-meshes may miss or misjudge such small pockets of carriers.", "The remaining notes are on the crystal's structure and ground state.", "The ground state's bands, in r²SCAN+rVV10, touch or overlap only slightly, and that functional can close a real gap."]}, "run_times": {"this_property": ["r²SCAN+rVV10 single point with band energies, 20 runs (12 atoms, 80 k-points): from 17 s (bands at 88 k-points) to 3.0 min (bands at 1,356 k-points) on 16 vCPUs (AMD EPYC), summing to 37 min.", "BoltzTraP2, band interpolation and Boltzmann transport, 4 runs (12 atoms, 4 bands): from 2 s (88 irreducible k-points) to 7 s (1,381 irreducible k-points) on 4 vCPUs (AMD EPYC), summing to 15 s.", "BoltzTraP2, band interpolation and Boltzmann transport, 2 runs (12 atoms, 4 bands): 36 s (4,069 irreducible k-points) and 5.0 min (11,263 irreducible k-points) on 32 vCPUs (AMD EPYC).", "Together these used 13 vCPU-hours."]}}